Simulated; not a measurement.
{"formula": "Hf3ZrSb2As2", "space_group": "P3m1", "property": "relaxed structure and formation energy", "method": {"name": "r²SCAN", "program": "dft", "known_error": "On compounds other than oxides and halides in our tests, it missed measured formation enthalpies by 0.06 eV per atom and volumes by 1.6% on average. Its competing phases and elements may have used any of our builds. Put on one zero, their energies agreed within 0.13 meV per atom in nine of ten, but about one magnetic run in fifty ended in another state."}, "notes": ["A learned potential took the relaxation's first steps, and DFT finished it. No distortion of lower symmetry was looked for, except any that an order of spins or orbitals brings, so the crystal may be unstable against one.", "The values with spin–orbit coupling rest on a further run, with no atom moved. All the others leave it out.", "The hull is built from a list of measured and predicted phases of these elements, in the same method. Most of those were relaxed by a learned potential and then loosely by DFT, which in a few left the potential's cell as it was.", "In our tests the cohesive energies of 22 transition metals missed by 0.4 eV per atom on average, and a compound carries its elements' errors in proportion.", "The states at the Fermi level are averaged over about 0.1 eV.", "A label such as Hf1 counts that element's sites, in the structure's order.", "Our list of phases has no other structure of this formula, so none was compared."], "values": {"formation_energy_eV_per_atom": -0.977, "energy_above_hull_meV_per_atom": 0, "cohesive_energy_eV_per_atom": 5.43, "band_gap_eV": 0.0, "states_at_fermi_level_per_eV_per_atom": 0.25, "unenhanced_sommerfeld_coefficient_mJ_per_K2_per_mol_of_atoms": 0.59, "density_g_per_cm3": 9.69, "volume_Å3_per_atom": 21.84, "magnetic_order": "none", "formation_energy_with_spin_orbit_eV_per_atom": -0.978, "band_gap_with_spin_orbit_eV": 0.0, "states_at_fermi_level_with_spin_orbit_per_eV_per_atom": 0.24, "dimensions_of_bonding": 3, "is_polar": true, "nearest_neighbours_Å": {"Hf–As": 2.65, "Zr–As": 2.68, "Hf–Sb": 2.93}, "neighbours": {"Hf1": "3 As at 2.65 Å, 3 Sb at 2.94 Å and 3 Zr at 3.63 Å", "Hf2 and Hf3": "3 As at 2.66 Å, 3 Sb at 2.93 Å and 3 Hf at 3.62 Å", "Zr": "3 As at 2.68 Å, 3 Sb at 2.96 Å and 3 Hf at 3.63 Å", "Sb1": "3 Hf at 2.93 Å and 3 Zr at 2.96 Å", "Sb2": "6 Hf (3 at 2.93 and 3 at 2.94 Å) [trigonal prism]", "As1": "6 Hf at 2.66 Å [AsHf₆ octahedron, angles 86 to 94°]", "As2": "3 Hf at 2.65 Å and 3 Zr at 2.68 Å [AsHf₃Zr₃ octahedron, angles 86 to 95°]"}, "shortest_distances_of_other_pairs_Å": {"Zr–Zr": 3.91, "Sb–Sb": 3.91}, "lowest_mixture_of_other_formulas": [{"formula": "Hf2SbAs", "space_group": "P6_3/mmc", "share_of_atoms": 0.75, "formation_energy_eV_per_atom": -0.921, "structure_is_by_analogy": true}, {"formula": "Zr2SbAs", "space_group": "P6_3/mmc", "share_of_atoms": 0.25, "formation_energy_eV_per_atom": -1.138, "structure_is_by_analogy": true}], "energy_above_that_mixture_meV_per_atom": -2}, "structure": {"cell": {"a": 3.909, "c": 13.202}, "sites": [["Hf", "1a", 0, 0, 0], ["Hf", "1a", 0, 0, 0.2835], ["Hf", "1b", "1/3", "2/3", 0.498], ["Zr", "1b", "1/3", "2/3", 0.7846], ["Sb", "1a", 0, 0, 0.6393], ["Sb", "1b", "1/3", "2/3", 0.1421], ["As", "1c", "2/3", "1/3", 0.3907], ["As", "1c", "2/3", "1/3", 0.8946]], "relaxed_in": "r²SCAN", "before_relaxation": {"source": "a calculated one from the Open Quantum Materials Database", "space_group": "P3m1", "cell": {"a": 3.919, "c": 13.25}, "sites": [["Hf", "1a", 0, 0, 0], ["Hf", "1a", 0, 0, 0.2842], ["Hf", "1b", "1/3", "2/3", 0.4981], ["Zr", "1b", "1/3", "2/3", 0.7847], ["Sb", "1a", 0, 0, 0.6395], ["Sb", "1b", "1/3", "2/3", 0.1421], ["As", "1c", "2/3", "1/3", 0.3914], ["As", "1c", "2/3", "1/3", 0.8945]]}}, "notes_on_the_results": {"notes": ["Through its 3 As, Hf1 shares edges with 3 Zr, and corners with 6 Hf (Hf–As–Hf 95°) and 3 Zr. Through their 3 As, Hf2 and Hf3 each share edges with 3 Hf, and corners with 9 Hf (Hf–As–Hf 94 to 180°). Through its 3 As, Zr shares edges with 3 Hf, and corners with 3 Hf and 6 Zr (Zr–As–Zr 93°). That count leaves out Sb.", "The formation energy is relative to hcp Hf, ω-Zr (lower in r²SCAN than its usual form), rhombohedral Sb and black As (not its usual form).", "No lower state came from starting with parallel or opposed spins.", "Its electrons could fill whole bands, but these overlap the next by at least 0.73 eV."]}, "run_times": {"relaxation_and_ground_state": ["The learned potential PET-MAD, first guess at the structure, which DFT may not use (8 atoms): 9 s on 4 vCPUs (AMD EPYC).", "r²SCAN single point, 8 runs (8 atoms): from 11 s (300 k-points, light settings) to 28 s (676 k-points) on 4 vCPUs (AMD EPYC), summing to 2.2 min.", "r²SCAN single point, 3 runs (16 atoms, spin-polarised, light settings): from 18 s to 44 s (both of those: 144 k-points) on 16 vCPUs (AMD EPYC), summing to 96 s.", "r²SCAN relaxation (8 atoms, 225 k-points, 4 steps): 23 s on 4 vCPUs (AMD EPYC).", "r²SCAN single point with band energies, 2 runs (8 atoms, 300 k-points): 18 s (bands at 178 k-points) and 23 s (bands at 523 k-points) on 16 vCPUs (AMD EPYC).", "r²SCAN single point with band energies, 2 runs (8 atoms, 300 k-points): 19 s (bands at 21 k-points) and 31 s (bands at 80 k-points) on 4 vCPUs (AMD EPYC).", "r²SCAN single point with density of states (8 atoms, 144 k-points, 1,152-point k-mesh for the density of states): 26 s on 4 vCPUs (AMD EPYC).", "r²SCAN+SOC single point with density of states (8 atoms, 144 k-points, 1,152-point k-mesh for the density of states): 31 s on 16 vCPUs (AMD EPYC).", "Together these used 61 vCPU-minutes."]}}